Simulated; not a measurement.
{"formula": "K2ScHCl6", "space_group": "C2/m", "property": "refractive index and optical absorption", "method": {"name": "r²SCAN+rVV10 by independent particles, moved to HSE06's gap, without excitons, local fields, phonons or spin–orbit coupling", "program": "dft", "known_error": "In our tests on 54 crystals with direct gaps over 1.2 eV, it missed the refractive index measured below the gap by 3% on average, while Abbe numbers were about a quarter too high, and absorption near the edge was often only half the measured."}, "notes": ["The onsets rest on HSE06's gap, which is too narrow in such halides, and leave out excitons, which lower a real edge and so take back part of that error. In our tests on five, that gap lay from 1.5 eV under the measured edge of absorption to 0.3 above it.", "Coordinates of k are in the reciprocal axes of the conventional cell.", "The remaining notes are on the crystal's structure and ground state.", "The gap of a halide in r²SCAN+rVV10 is typically 25 to 35% too narrow, by our tests."], "values": {"refractive_index_at_long_wavelengths": 1.71, "electronic_permittivity": 2.92, "refractive_index_at_589_nm": 1.74, "refractive_index_at_589_nm_by_polarisation": {"nearly perpendicular to the ab plane": 1.68, "along b": 1.71, "at 4° from a": 1.82}, "birefringence_at_long_wavelengths": 0.129, "birefringence_at_589_nm": 0.141, "abbe_number": 36, "onset_of_direct_absorption_at_1_per_μm_eV": 5.38, "onset_above_band_gap_eV": 0.02, "onset_of_direct_absorption_at_10_per_μm_eV": 5.61, "direct_absorption_at_589_nm_per_μm": 0, "efficiency_of_an_ideal_solar_cell_0.5_μm_thick_by_direct_absorption_percent": 0.0}, "structure": {"cell": {"a": 9.184, "b": 11.162, "c": 6.6, "beta": 132.9}, "sites": [["K", "4g", 0, 0.2699, 0], ["Sc", "2c", 0, 0, 0.5], ["H", "2a", 0, 0, 0], ["Cl", "4h", 0, 0.2233, 0.5], ["Cl", "4i", 0.1748, 0, 0.0111], ["Cl", "4i", 0.3187, 0, 0.6344]], "relaxed_in": "r²SCAN+rVV10", "starting_structure": "a calculated one from the Alexandria database"}, "ground_state": {"method": "r²SCAN+rVV10", "program": "dft", "energy_above_hull_meV_per_atom": 34, "magnetic_order": "none"}, "notes_on_the_results": {"notes": ["Every transition is moved up by 1.12 eV, which makes the least direct gap 5.38 eV, as in HSE06. That is also its band gap, to within 0.02 eV.", "The transition across r²SCAN+rVV10's least direct gap, at the zone-boundary point k = (0, 1, 0), is weak: its Kane energy 2|p|²/m is 0.99 eV, as a mean over polarisations. The first transition at that point whose mean Kane energy is 1 eV or more lies 1.33 eV higher.", "Some polarisation reaches 1 per μm at 5.38 eV, and at 5.64 eV all of them do, a spread of 0.26 eV. The first polarisation lies at 13° from a and the last along b, 90° apart.", "Up to 12 eV, the mean ε₂, smoothed by 0.1 eV, has peaks of 2.6 at 6.1 eV, 3.1 at 7.8 eV, 2.8 at 8.8 eV and 3.6 at 10.5 eV.", "The remaining notes are on the crystal's structure and ground state.", "The crystal's relaxation began in space group P-1 with 10 atoms in the primitive cell, and ended within 0.03 Å of the higher symmetry of space group C2/m."]}, "run_times": {"this_property": ["HSE06 single point with band energies (10 atoms, 3×3×3 k-mesh, bands at 7 k-points): 18 s on 16 vCPUs (Intel Xeon).", "r²SCAN+rVV10 single point with independent-particle optics (10 atoms, 80 k-points, 87 bands, k·p interpolation between the k-points): 88 s on 4 vCPUs (Intel Xeon).", "r²SCAN+rVV10 single point with independent-particle optics (10 atoms, 80 k-points, 1 k-point for the optics, 29 empty bands): 46 s on 4 vCPUs (Intel Xeon).", "Together these used 14 vCPU-minutes."]}}